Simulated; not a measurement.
{"formula": "La3P2Te", "space_group": "Immm", "property": "relaxed structure and formation energy", "method": {"name": "r²SCAN+rVV10", "program": "dft"}, "notes": ["The values with spin–orbit coupling rest on a further run, with no atom moved. All the others leave it out.", "The hull is built from a list of measured and predicted phases of these elements, in the same method. Most of those were relaxed by a learned potential and then loosely by DFT, which in a few left the potential's cell as it was.", "The states at the Fermi level are averaged over about 0.1 eV.", "A label such as La1 counts that element's sites, in the structure's order.", "The formation energy is relative to double hcp La, black P (measured enthalpies usually start from red P or else from white P, which lies higher) and trigonal Te."], "structure": {"cell": {"a": 4.329, "b": 6.216, "c": 13.183}, "sites": [["La", "2a", 0, 0, 0], ["La", "4i", 0, 0, 0.3164], ["P", "4j", 0.5, 0, 0.1634], ["Te", "2d", 0.5, 0, 0.5]], "relaxed_in": "r²SCAN+rVV10", "before_relaxation": {"source": "a guess, made by putting other elements into a known structure and scaling its cell", "space_group": "Immm", "cell": {"a": 4.392, "b": 6.209, "c": 13.155}, "sites": [["La", "2a", 0, 0, 0], ["La", "4i", 0, 0, 0.3306], ["P", "4j", 0.5, 0, 0.1663], ["Te", "2d", 0.5, 0, 0.5]]}}, "values": {"formation_energy_eV_per_atom": -1.86, "energy_above_hull_meV_per_atom": 40, "cohesive_energy_eV_per_atom": 5.57, "band_gap_eV": 0.0, "states_at_fermi_level_per_eV_per_atom": 0.32, "unenhanced_sommerfeld_coefficient_mJ_per_K2_per_mol_of_atoms": 0.76, "density_g_per_cm3": 5.68, "volume_Å3_per_atom": 29.56, "magnetic_order": "none", "formation_energy_with_spin_orbit_eV_per_atom": -1.86, "band_gap_with_spin_orbit_eV": 0.0, "states_at_fermi_level_with_spin_orbit_per_eV_per_atom": 0.32, "dimensions_of_bonding": 3, "is_polar": false, "nearest_neighbours_Å": {"La–P": 2.96, "La–Te": 3.11}, "neighbours": {"La1": "4 P at 3.05 Å and 2 Te at 3.11 Å [LaP₄Te₂ octahedron]", "La2": "4 P (2 at 2.96 and 2 at 3.12 Å) and 2 Te at 3.25 Å [LaP₄Te₂ octahedron, angles 84 to 94°]", "P": "6 La (2 at 2.96, 2 at 3.05 and 2 at 3.12 Å)", "Te": "6 La (2 at 3.11 and 4 at 3.25 Å)"}, "lowest_mixture_of_other_formulas": [{"formula": "La4P3Te", "space_group": "P6_3/mmc", "share_of_atoms": 0.667, "formation_energy_eV_per_atom": -1.873, "structure_is_from": "Alexandria"}, {"formula": "La2PTe", "space_group": "R-3m", "share_of_atoms": 0.333, "formation_energy_eV_per_atom": -1.913, "structure_is_from": "Alexandria"}], "energy_above_that_mixture_meV_per_atom": 26}, "notes_on_the_results": {"notes": ["DFT reaches this structure both by itself and after a learned potential has taken the relaxation's first steps. No distortion of lower symmetry was looked for, except any that an order of spins or orbitals brings, so the crystal may be unstable against one.", "Through its 4 P and 2 Te, each La shares edges with 12 La, and corners with 6 La (La–P/Te–La 170 to 180°).", "The crystal lies 40 meV per atom above another structure of this formula, one from OQMD in space group P-3m1. That structure has a formation energy of −1.900 eV per atom and 29.5 Å³ per atom, and is listed with 6 atoms in its primitive cell. On its own mesh of k-points, that structure's gap is zero in r²SCAN+rVV10.", "No lower state came from starting with parallel spins."], "on_the_method": {"known_error": "On compounds with a large volume per atom in our tests, it missed measured formation enthalpies by 0.06 eV per atom and volumes by 1.7% on average. Its competing phases and elements may have used any of our builds. Put on one zero, their energies agreed within 0.13 meV per atom in nine of ten, but about one magnetic run in fifty ended in another state."}}, "run_times": {"relaxation_and_ground_state": ["The learned potential PET-MAD, first guess at the structure, which DFT may not use (6 atoms): 12 s on 4 vCPUs (AMD EPYC).", "r²SCAN+rVV10 single point, 6 runs (6 atoms): from 16 s (200 k-points, light settings) to 34 s (480 k-points) on 4 vCPUs (Intel Xeon), summing to 2.5 min.", "r²SCAN+rVV10 relaxation (6 atoms, 192 k-points, 5 steps): 7 s on 16 vCPUs (AMD EPYC).", "r²SCAN+rVV10 relaxation (6 atoms, 72 k-points, 4 steps): 15 s on 4 vCPUs (Intel Xeon).", "r²SCAN+rVV10 single point with band energies (6 atoms, 243 k-points, bands at 220 k-points): 6 s on 16 vCPUs (AMD EPYC).", "r²SCAN+rVV10 single point with density of states (6 atoms, 135 k-points, 1,080-point k-mesh for the density of states): 7 s on 16 vCPUs (AMD EPYC).", "r²SCAN+rVV10+SOC single point with density of states (6 atoms, 135 k-points, 1,080-point k-mesh for the density of states): 16 s on 16 vCPUs (AMD EPYC).", "Together these used 21 vCPU-minutes."]}}